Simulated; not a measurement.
{"formula": "Hf3Rh2IrGa3", "space_group": "P-62m", "property": "magnetic ground state among collinear orders", "method": {"name": "r²SCAN", "program": "dft", "known_error": "On metals with no moment on V to Ni or in an f shell in our tests, it told rightly whether a magnet has a net moment or is an antiferromagnet in 4 of 7, gave moments to 7 of 18 that have no magnetic order, and made weak magnets' moments several times too large. Its competing phases and elements may have used any of our builds. Put on one zero, their energies agreed within 0.13 meV per atom in nine of ten, but about one magnetic run in fifty ended in another state."}, "notes": ["The moments are spins alone, and a site's is that within a sphere whose radius is about 0.4 of its atom's shortest bond.", "The values with spin–orbit coupling rest on a further run, with no atom moved and the spins started along c. All the others leave it out."], "caution": "Some of these results are doubtful; see the notes after them.", "structure": {"cell": {"a": 7.302, "c": 3.23}, "sites": [["Hf", "3f", 0.3868, 0, 0], ["Rh", "2d", "1/3", "2/3", 0.5], ["Ir", "1a", 0, 0, 0], ["Ga", "3g", 0.7211, 0, 0.5]], "relaxed_in": "r²SCAN", "starting_structure": "a calculated one from the Open Quantum Materials Database"}, "values": {"magnetic_order": "antiferromagnetic", "kind_of_order_is_decided_in_this_method": false, "net_moment_μB_per_formula_unit": 0.0, "site_moments_μB": {"Ir": [0.24, -0.24]}, "with_spin_orbit": {"sizes_of_spin_moments_μB": {"Ir": 0.21}}, "without_it_on_the_same_k_points": {"sizes_of_spin_moments_μB": {"Ir": 0.24}}, "list_of_orders": [{"order": "the ground state's order (spins opposed in 2/3 of the Ir–Ir pairs at 7.28 Å)", "energy_meV_per_magnetic_atom": -0.3}, {"order": "parallel spins", "energy_meV_per_magnetic_atom": 0}, {"order": "no moments", "energy_meV_per_magnetic_atom": 15.0}]}, "ground_state": {"method": "r²SCAN", "program": "dft", "energy_above_hull_meV_per_atom": 33}, "notes_on_the_results": {"notes": ["By their coarse meshes of k-points, the list's energies can be several meV off.", "The magnetic order is undecided, since the lowest states are too close to rank with confidence. One of them has a net moment of 0.3 μB per formula unit, and the values are for another. Spins are parallel out to 6.46 Å, and opposed in 2/3 of the Ir–Ir pairs at 7.30 Å and in 2/3 at 7.98 Å. The spins form alternating (100) layers, 6.3 Å apart. DFT often gives a metal weak moments that the real one lacks, so this one's may not be real.", "This is the lowest state found from five collinear starts. The list's distances and energies, per Ir, are from rougher runs with fewer k-points, on the structure relaxed from parallel spins. With the two compared states relaxed and with the full k-points, this state lies 0.4 meV per Ir below parallel spins."]}}